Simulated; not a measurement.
{"series": "GaN with n Gd on cation sites, in a cell of 48 formula units, as a film at -2% strain", "what_changes": "the number n", "about": "These values are gathered from the members' own records, and the series may have further members that aren't given here. A pair of members is compared in the methods that have both. The methods disagree on it if two put it in opposite orders, each by more than any stated margin, and it's otherwise too close to tell if one is within that margin. Signs are counted likewise. A percentage is null where the mean size is within the margin. Agreement between methods doesn't show that they're right.", "quantities": [{"quantity": "the wurtzite phase's gap, in eV", "methods_and_checks": ["DFT, from structures that the learned potential PET-MAD proposed. Each semilocal functional has its own relaxations, and any other method is a single point on those of r²SCAN+rVV10. A film is a bulk cell, strained from its own composition's stress-free wurtzite phase. The gap counts a defect's level. The nearest checks against measurements follow. The HSE06 gap, against AlScN, AlBN, AlYN and ZnMgO films: 12% off on 13 values (mark 10%); the changes are 39% off; 7 of 8 go the right way. This missed our marks."], "members": [{"member": "n = 0 (Ga48N48)", "r²SCAN+rVV10": 2.44, "r²SCAN": 2.43, "PBEsol": 1.95, "LDA": 2.18, "HSE06": 3.35, "G₀W₀@r²SCAN": 3.72}, {"member": "n = 4 (Ga44Gd4N48)", "r²SCAN+rVV10": 2.4, "r²SCAN": 2.4, "PBEsol": 1.93, "LDA": 2.14, "HSE06": 3.29}, {"member": "n = 8 (Ga40Gd8N48)", "r²SCAN+rVV10": 2.25, "r²SCAN": 2.26, "PBEsol": 1.8, "LDA": 1.98, "HSE06": 3.13}, {"member": "n = 16 (Ga32Gd16N48)", "r²SCAN+rVV10": 2.14, "r²SCAN": 2.16, "PBEsol": 1.72, "LDA": 1.86, "HSE06": 2.94}], "agreement": {"margin": 0.03, "all methods": {"on_each_member's_sign": {"agree": 4, "disagree": 0}, "on_each_pair's_order": {"agree": 5, "disagree": 0, "too_close_to_tell": 1}}, "r²SCAN against r²SCAN+rVV10": {"on_each_member's_sign": {"agree": 4, "disagree": 0}, "on_each_pair's_order": {"agree": 5, "disagree": 0, "too_close_to_tell": 1}, "mean_difference": 0.005, "mean_absolute_difference_as_percent_of_the_mean_size": 0.4, "mean_absolute_difference_in_changes_between_members_as_percent_of_their_mean_size": 9.5}, "PBEsol against r²SCAN+rVV10": {"on_each_member's_sign": {"agree": 4, "disagree": 0}, "on_each_pair's_order": {"agree": 5, "disagree": 0, "too_close_to_tell": 1}, "mean_difference": -0.458, "mean_absolute_difference_as_percent_of_the_mean_size": 19.8, "mean_absolute_difference_in_changes_between_members_as_percent_of_their_mean_size": 21.9}, "LDA against r²SCAN+rVV10": {"on_each_member's_sign": {"agree": 4, "disagree": 0}, "on_each_pair's_order": {"agree": 6, "disagree": 0}, "mean_difference": -0.267, "mean_absolute_difference_as_percent_of_the_mean_size": 11.6, "mean_absolute_difference_in_changes_between_members_as_percent_of_their_mean_size": 6.7}, "HSE06 against r²SCAN+rVV10": {"on_each_member's_sign": {"agree": 4, "disagree": 0}, "on_each_pair's_order": {"agree": 6, "disagree": 0}, "mean_difference": 0.87, "mean_absolute_difference_as_percent_of_the_mean_size": 37.7, "mean_absolute_difference_in_changes_between_members_as_percent_of_their_mean_size": 32.4}}}, {"quantity": "the barrier to uniform reversal by the layered hexagonal structure, in meV per formula unit", "methods_and_checks": ["DFT, from structures that the learned potential PET-MAD proposed. Each semilocal functional has its own relaxations, and any other method is a single point on those of r²SCAN+rVV10. A film is a bulk cell, strained from its own composition's stress-free wurtzite phase. A barrier is its top over the starting state, so it leaves out the larger climb from any lower structure on the way. Barriers have no measured values. The nearest checks against measurements follow, for r²SCAN+rVV10. The steepest slope of a uniform reversal's energy against its polarisation, in stress-free cells, against alloy films' coercive fields: 4.0 times as large on 9 values (mark 50%). This missed our marks. In clamped AlScN it's 6 times. Films switch by nuclei and moving walls. That slope's relative changes, against those of coercive fields: the changes are 39% off; 12 of 14 go the right way. This met our marks."], "members": [{"member": "n = 0 (Ga48N48)", "r²SCAN+rVV10": 705.4, "r²SCAN": 683.9, "PBEsol": 672.4, "LDA": 710.8, "HSE06": 693.9, "RPA@r²SCAN": 721.7}, {"member": "n = 4 (Ga44Gd4N48)", "r²SCAN+rVV10": 594.7, "r²SCAN": 571.2, "PBEsol": 560.4, "LDA": 593.8, "HSE06": 576.9}, {"member": "n = 8 (Ga40Gd8N48)", "r²SCAN+rVV10": 537.2, "r²SCAN": 508.1, "PBEsol": 503.1, "LDA": 533.0, "HSE06": 522.9}, {"member": "n = 16 (Ga32Gd16N48)", "r²SCAN+rVV10": 412.3, "r²SCAN": 393.5, "PBEsol": 388.9, "LDA": 412.6, "HSE06": 399.4}], "agreement": {"margin": 2.0, "all methods": {"on_each_member's_sign": {"agree": 4, "disagree": 0}, "on_each_pair's_order": {"agree": 6, "disagree": 0}}, "r²SCAN against r²SCAN+rVV10": {"on_each_member's_sign": {"agree": 4, "disagree": 0}, "on_each_pair's_order": {"agree": 6, "disagree": 0}, "mean_difference": -23.2, "mean_absolute_difference_as_percent_of_the_mean_size": 4.1, "mean_absolute_difference_in_changes_between_members_as_percent_of_their_mean_size": 3.5}, "PBEsol against r²SCAN+rVV10": {"on_each_member's_sign": {"agree": 4, "disagree": 0}, "on_each_pair's_order": {"agree": 6, "disagree": 0}, "mean_difference": -31.2, "mean_absolute_difference_as_percent_of_the_mean_size": 5.5, "mean_absolute_difference_in_changes_between_members_as_percent_of_their_mean_size": 3.6}, "LDA against r²SCAN+rVV10": {"on_each_member's_sign": {"agree": 4, "disagree": 0}, "on_each_pair's_order": {"agree": 6, "disagree": 0}, "mean_difference": 0.15, "mean_absolute_difference_as_percent_of_the_mean_size": 0.5, "mean_absolute_difference_in_changes_between_members_as_percent_of_their_mean_size": 3.2}, "HSE06 against r²SCAN+rVV10": {"on_each_member's_sign": {"agree": 4, "disagree": 0}, "on_each_pair's_order": {"agree": 6, "disagree": 0}, "mean_difference": -14.1, "mean_absolute_difference_as_percent_of_the_mean_size": 2.5, "mean_absolute_difference_in_changes_between_members_as_percent_of_their_mean_size": 2.2}}}, {"quantity": "the barrier on the lowest free path found, in meV per formula unit", "methods_and_checks": ["DFT, from structures that the learned potential PET-MAD proposed. Each semilocal functional has its own relaxations, and any other method is a single point on those of r²SCAN+rVV10. A film is a bulk cell, strained from its own composition's stress-free wurtzite phase. A barrier is its top over the starting state, so it leaves out the larger climb from any lower structure on the way. On a free path the rows of atoms needn't reverse in step, so its barrier depends on the cell's size. The main method is r²SCAN+rVV10. The other methods have only the saddle that is highest in the main one. Barriers have no measured values. The nearest checks against measurements follow, for r²SCAN+rVV10. The steepest slope of a uniform reversal's energy against its polarisation, in stress-free cells, against alloy films' coercive fields: 4.0 times as large on 9 values (mark 50%). This missed our marks. In clamped AlScN it's 6 times. Films switch by nuclei and moving walls. That slope's relative changes, against those of coercive fields: the changes are 39% off; 12 of 14 go the right way. This met our marks."], "members": [{"member": "n = 0 (Ga48N48)", "r²SCAN+rVV10": 141.5, "r²SCAN": 133.8, "PBEsol": 132.8, "LDA": 142.3, "HSE06": 131.4}, {"member": "n = 4 (Ga44Gd4N48)", "r²SCAN+rVV10": 106.3, "r²SCAN": 98.9, "PBEsol": 99.8, "LDA": 107.8, "HSE06": 95.0}, {"member": "n = 8 (Ga40Gd8N48)", "r²SCAN+rVV10": 96.9, "r²SCAN": 91.0, "PBEsol": 90.9, "LDA": 97.4, "HSE06": 88.4}, {"member": "n = 16 (Ga32Gd16N48)", "note": "Its own record lists a doubt. On the free path HSE06 has only a point at the r²SCAN+rVV10 top, and is much lower there. Its own top may lie elsewhere on that path and be higher.", "r²SCAN+rVV10": 50.1, "r²SCAN": 41.1, "PBEsol": 46.3, "LDA": 53.5, "HSE06": 34.5}], "agreement": {"margin": 2.0, "all methods": {"on_each_member's_sign": {"agree": 4, "disagree": 0}, "on_each_pair's_order": {"agree": 6, "disagree": 0}}, "r²SCAN against r²SCAN+rVV10": {"on_each_member's_sign": {"agree": 4, "disagree": 0}, "on_each_pair's_order": {"agree": 6, "disagree": 0}, "mean_difference": -7.5, "mean_absolute_difference_as_percent_of_the_mean_size": 7.6, "mean_absolute_difference_in_changes_between_members_as_percent_of_their_mean_size": 3.4}, "PBEsol against r²SCAN+rVV10": {"on_each_member's_sign": {"agree": 4, "disagree": 0}, "on_each_pair's_order": {"agree": 6, "disagree": 0}, "mean_difference": -6.25, "mean_absolute_difference_as_percent_of_the_mean_size": 6.3, "mean_absolute_difference_in_changes_between_members_as_percent_of_their_mean_size": 5.4}, "LDA against r²SCAN+rVV10": {"on_each_member's_sign": {"agree": 4, "disagree": 0}, "on_each_pair's_order": {"agree": 6, "disagree": 0}, "mean_difference": 1.55, "mean_absolute_difference_as_percent_of_the_mean_size": 1.6, "mean_absolute_difference_in_changes_between_members_as_percent_of_their_mean_size": 3.3}, "HSE06 against r²SCAN+rVV10": {"on_each_member's_sign": {"agree": 4, "disagree": 0}, "on_each_pair's_order": {"agree": 6, "disagree": 0}, "mean_difference": -11.4, "mean_absolute_difference_as_percent_of_the_mean_size": 11.5, "mean_absolute_difference_in_changes_between_members_as_percent_of_their_mean_size": 7.9}}}, {"quantity": "the polarisation that reverses by the layered hexagonal structure, in μC/cm²", "methods_and_checks": ["DFT, from structures that the learned potential PET-MAD proposed. Each semilocal functional has its own relaxations, and any other method is a single point on those of r²SCAN+rVV10. A film is a bulk cell, strained from its own composition's stress-free wurtzite phase. The nearest checks against measurements follow, for r²SCAN+rVV10. The polarisation, against the remanent one of AlScN, AlBN, AlYN, AlGdN, GaScN and ZnMgO films: 7% off on 15 values (mark 10%); the changes are 37% off; 6 of 6 go the right way. This met our marks."], "members": [{"member": "n = 0 (Ga48N48)", "r²SCAN+rVV10": 142.6, "r²SCAN": 142.0, "PBEsol": 141.9, "LDA": 145.2}, {"member": "n = 4 (Ga44Gd4N48)", "r²SCAN+rVV10": 136.0, "r²SCAN": 135.2, "PBEsol": 135.7, "LDA": 138.6}, {"member": "n = 8 (Ga40Gd8N48)", "r²SCAN+rVV10": 130.0, "r²SCAN": 129.2, "PBEsol": 129.7, "LDA": 132.5}, {"member": "n = 16 (Ga32Gd16N48)", "r²SCAN+rVV10": 117.7, "r²SCAN": 117.0, "PBEsol": 117.4, "LDA": 119.9}], "agreement": {"margin": 0.3, "all methods": {"on_each_member's_sign": {"agree": 4, "disagree": 0}, "on_each_pair's_order": {"agree": 6, "disagree": 0}}, "r²SCAN against r²SCAN+rVV10": {"on_each_member's_sign": {"agree": 4, "disagree": 0}, "on_each_pair's_order": {"agree": 6, "disagree": 0}, "mean_difference": -0.725, "mean_absolute_difference_as_percent_of_the_mean_size": 0.6, "mean_absolute_difference_in_changes_between_members_as_percent_of_their_mean_size": 0.9}, "PBEsol against r²SCAN+rVV10": {"on_each_member's_sign": {"agree": 4, "disagree": 0}, "on_each_pair's_order": {"agree": 6, "disagree": 0}, "mean_difference": -0.4, "mean_absolute_difference_as_percent_of_the_mean_size": 0.3, "mean_absolute_difference_in_changes_between_members_as_percent_of_their_mean_size": 1.5}, "LDA against r²SCAN+rVV10": {"on_each_member's_sign": {"agree": 4, "disagree": 0}, "on_each_pair's_order": {"agree": 6, "disagree": 0}, "mean_difference": 2.47, "mean_absolute_difference_as_percent_of_the_mean_size": 1.9, "mean_absolute_difference_in_changes_between_members_as_percent_of_their_mean_size": 1.6}}}]}